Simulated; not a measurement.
{"formula": "MgPtIn5", "space_group": "P4/mmm", "property": "plasma frequency and Fermi velocity", "method": {"name": "r²SCAN", "program": "The DFT code and BoltzTraP2 26.3.1", "known_error": "In our tests on 28 metals, its plasma frequencies missed the measured ones by 13% in the median and were mostly too high, most of all in the magnets Fe and FeSn, at 1.7 and 2.6 times the measured."}, "notes": ["BoltzTraP2 interpolated the bands from 784 irreducible k-points. The sums over the Fermi surface are at 300 K, without spin–orbit coupling. The plasma frequency is Drude's, unscreened. All electrons are taken to have one mean free path λ, which isn't calculated. Correlations that make electrons heavier are left out."], "values": {"plasma_frequency_eV": 6.69, "rms_fermi_velocity_1e5_m_per_s": 10.2, "resistivity_times_mean_free_path_1e-16_ohm_m2": 12.0, "lowest_plasma_frequency_eV": 6.34, "highest_plasma_frequency_eV": 6.85, "resistivity_times_mean_free_path_along_best_axis_1e-16_ohm_m2": 11.7, "resistivity_times_mean_free_path_along_worst_axis_1e-16_ohm_m2": 12.8}, "structure": {"cell": {"a": 4.622, "c": 7.609}, "sites": [["Mg", "1a", 0, 0, 0], ["Pt", "1b", 0, 0, 0.5], ["In", "1c", 0.5, 0.5, 0], ["In", "4i", 0, 0.5, 0.2926]], "relaxed_in": "r²SCAN", "starting_structure": "a calculated one from the Alexandria database"}, "ground_state": {"method": "r²SCAN", "program": "dft", "energy_above_hull_meV_per_atom": 82, "magnetic_order": "none"}, "notes_on_the_results": {"notes": ["The plasma frequency is 6.85 eV in the ab plane and 6.34 along c, with a root mean square of 6.69. On their own k-mesh, these sums have 0.38 states per eV and atom at the Fermi level.", "The resistivity times λ is 11.7 × 10⁻¹⁶ Ω m² in the ab plane and 12.8 along c, with a harmonic mean of 12.0."]}, "run_times": {"this_property": ["r²SCAN single point with band energies, 2 runs (7 atoms, 294 k-points): 14 s (bands at 56 k-points) and 18 s (bands at 128 k-points) on 4 vCPUs (Intel Xeon).", "r²SCAN single point with band energies, 5 runs (7 atoms, 294 k-points): from 5 s (bands at 315 k-points) to 18 s (bands at 784 k-points) on 16 vCPUs, summing to 61 s.", "BoltzTraP2, band interpolation and Boltzmann transport, 4 runs (7 atoms, 6 bands): from 11 s (128 irreducible k-points) to 22 s (784 irreducible k-points) on 4 vCPUs (AMD EPYC), summing to 69 s.", "Together these used 23 vCPU-minutes."]}}